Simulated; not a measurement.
{"formula": "LaThN2I", "space_group": "P2_1/m", "property": "band gap", "method": {"name": "HSE06, without phonons or spin–orbit coupling, but for the values that name the coupling", "program": "dft", "known_error": "In our tests on 150 semiconductors to which it gave 1 to 4 eV, HSE06 missed the measured gap by 0.3 eV on average, and was up to about 1 eV too narrow in ionic ones."}, "notes": ["HSE06's band edges were sought on its k-mesh, at points where the ground state's bands lie at or near their edges, and where its own levels pointed to a narrower gap. So a place that symmetry doesn't fix is usually taken from those bands, and is only rough.", "The change that spin–orbit coupling makes to the gap is from HSE06 made self-consistent with it.", "Coordinates of k are in the reciprocal axes of the conventional cell."], "caution": "The crystal's structure or ground state is in some doubt; see the notes after the results.", "values": {"band_gap_eV": 2.89, "gap_type": "indirect", "valence_top_at": "near k = (0.03, 0.32, −0.48)", "conduction_bottom_at": "zone-boundary point k = (0.5, 0, 0)", "least_direct_gap_eV": 3.19, "least_direct_gap_at": "near k = (0.5, 0.38, −0.5)", "band_gap_with_spin_orbit_eV": 2.87, "least_direct_gap_with_spin_orbit_eV": 3.14}, "structure": {"cell": {"a": 7.46, "b": 4.282, "c": 8.322, "beta": 105.96}, "sites": [["La", "2e", 0.1529, 0.25, 0.4177], ["Th", "2e", 0.1426, 0.25, 0.9066], ["N", "2e", 0.9845, 0.25, 0.112], ["N", "2e", 0.9955, 0.25, 0.633], ["I", "2e", 0.5429, 0.25, 0.2542]], "relaxed_in": "r²SCAN+rVV10", "starting_structure": "a calculated one from the Alexandria database"}, "ground_state": {"method": "r²SCAN+rVV10", "program": "dft", "energy_above_hull_meV_per_atom": 10, "band_gap_eV": 2.37, "band_gap_with_spin_orbit_eV": 2.35, "magnetic_order": "none"}, "notes_on_the_results": {"notes": ["The remaining notes are on the crystal's structure and ground state.", "The crystal lies 10 meV per atom above another structure of this formula, one from our own calculations in space group I4mm."]}, "run_times": {"this_property": ["HSE06 single point with band energies, 2 runs (10 atoms): 8 s (18 k-points, bands at 4 k-points) and 41 s (48 k-points, bands at 7 k-points) on 16 vCPUs.", "HSE06+SOC single point with band energies (10 atoms, 18 k-points, bands at 4 k-points): 2.1 min on 16 vCPUs (Intel Xeon).", "Together these used 47 vCPU-minutes."]}}